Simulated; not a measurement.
{"formula": "VNi12Sb3", "space_group": "P4/mmm", "property": "Bader charges", "method": {"name": "r²SCAN, with Bader's analysis of the density", "program": "our DFT code", "known_error": "In our tests on over 100 crystals, our DFT code's and VASP's mean charges of an element differed by 0.01 e in the median, and by about 0.3 e at most, in perchlorates, where our DFT code's match a calculation with all the electrons."}, "notes": ["Sites are numbered by element in the order of the structure's list, and are given only where an element's atoms differ by 0.05 e or more.", "A Bader charge is not an oxidation state: in a salt it's usually smaller, and in an alloy it also counts how the atoms share the space.", "Our own script averages the atoms' charges, and gives any maximum of the density on a bond between two like atoms of a non-metal or metalloid to those atoms.", "Electrons between the atoms, as in an electride, count as an atom's unless the density has a maximum there.", "The values leave out spin–orbit coupling."], "caution": "The crystal's structure or ground state is in some doubt; see the notes after the results.", "structure": {"cell": {"a": 3.658, "c": 14.554}, "sites": [["V", "1a", 0, 0, 0], ["Ni", "1c", 0.5, 0.5, 0], ["Ni", "1d", 0.5, 0.5, 0.5], ["Ni", "2h", 0.5, 0.5, 0.2432], ["Ni", "4i", 0, 0.5, 0.1127], ["Ni", "4i", 0, 0.5, 0.3718], ["Sb", "1b", 0, 0, 0.5], ["Sb", "2g", 0, 0, 0.2439]], "relaxed_in": "r²SCAN", "starting_structure": "a calculated one from the Alexandria database"}, "values": {"mean_charges_e": {"V": 1.15, "Ni": -0.17, "Sb": 0.28}, "charges_of_unlike_sites_e": {"Ni1": -0.29, "Ni2": -0.11, "Ni3": -0.12, "Ni4": -0.24, "Ni5": -0.09, "Sb1": 0.31, "Sb2": 0.26}, "mean_basin_volumes_Å3": {"V": 9.2, "Ni": 11.4, "Sb": 16.3}}, "ground_state": {"method": "r²SCAN", "program": "our DFT code", "energy_above_hull_meV_per_atom": 42, "magnetic_order": "ferromagnetic", "kind_of_order_is_decided_in_this_method": false}, "notes_on_the_results": {"notes": ["The remaining notes are on the crystal's structure and ground state.", "The magnetic order is undecided, since the lowest states are too close to rank with confidence. DFT often gives a metal weak moments that the real one lacks, so this one's may not be real."]}, "run_times": {"this_property": ["Our DFT code, r²SCAN single point with Bader charges (16 atoms, 1,176 k-points, spin-polarised): 2.5 min on 16 vCPUs (AMD EPYC)."]}}